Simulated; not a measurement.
{"formula": "Zn3Al13", "space_group": "Amm2", "property": "relaxed structure and formation energy", "method": {"name": "r²SCAN", "program": "dft", "known_error": "On alloys and other crystals with few anions or none in our tests, it missed measured formation enthalpies by 0.05 eV per atom and volumes by 1.5% on average. Its competing phases and elements may have used any of our builds. Put on one zero, their energies agreed within 0.13 meV per atom in nine of ten, but about one magnetic run in fifty ended in another state."}, "notes": ["A learned potential took the relaxation's first steps, and DFT finished it. No distortion of lower symmetry was looked for, except any that an order of spins or orbitals brings, so the crystal may be unstable against one.", "The hull is built from a list of measured and predicted phases of these elements, in the same method. Most of those were relaxed by a learned potential and then loosely by DFT, which in a few left the potential's cell as it was.", "The states at the Fermi level are averaged over about 0.1 eV.", "A label such as Zn1 counts that element's sites, in the structure's order.", "The formation energy is relative to hcp Zn and fcc Al.", "Our list of phases has no other structure of this formula, so none was compared."], "structure": {"cell": {"a": 8.02, "b": 7.903, "c": 7.944}, "sites": [["Zn", "2a", 0, 0, 0], ["Zn", "4c", 0.2498, 0, 0.2519], ["Al", "2a", 0, 0, 0.5012], ["Al", "2b", 0.5, 0, 0.002], ["Al", "2b", 0.5, 0, 0.5018], ["Al", "4c", 0.2498, 0, 0.7514], ["Al", "4d", 0, 0.2479, 0.2511], ["Al", "4e", 0.5, 0.2489, 0.2517], ["Al", "8f", 0.2493, 0.2489, 0.0016]], "relaxed_in": "r²SCAN", "before_relaxation": {"source": "a calculated one from the Alexandria database", "space_group": "Amm2", "cell": {"a": 8.032, "b": 8.053, "c": 8.073}, "sites": [["Zn", "2a", 0, 0, 0], ["Zn", "4c", 0.25, 0, 0.2508], ["Al", "2a", 0, 0, 0.5005], ["Al", "2b", 0.5, 0, 0.0022], ["Al", "2b", 0.5, 0, 0.4998], ["Al", "4c", 0.2537, 0, 0.751], ["Al", "4d", 0, 0.2485, 0.2507], ["Al", "4e", 0.5, 0.2482, 0.2512], ["Al", "8f", 0.2518, 0.2489, 0.0007]]}}, "values": {"formation_energy_eV_per_atom": 0.027, "energy_above_hull_meV_per_atom": 27, "cohesive_energy_eV_per_atom": 3.17, "band_gap_eV": 0.0, "states_at_fermi_level_per_eV_per_atom": 0.32, "unenhanced_sommerfeld_coefficient_mJ_per_K2_per_mol_of_atoms": 0.76, "density_g_per_cm3": 3.61, "volume_Å3_per_atom": 15.74, "magnetic_order": "none", "dimensions_of_bonding": 3, "is_polar": true, "nearest_neighbours_Å": {"Al–Al": 2.79, "Zn–Al": 2.8}, "neighbours": {"Zn1": "10 Al (2 at 2.80 and 8 at 2.81 Å) and 2 Zn at 2.83 Å [cuboctahedron]", "Zn2": "11 Al (4 at 2.80, 4 at 2.81 and 3 at 2.82 Å) and 1 Zn at 2.83 Å [cuboctahedron]", "Al1, Al2, Al3 and Al6": "10 Al at 2.79 to 2.83 Å and 2 Zn at 2.81 to 2.82 Å [cuboctahedron]", "Al4": "11 Al at 2.80 to 2.83 Å and 1 Zn at 2.81 Å [cuboctahedron]", "Al5": "8 Al at 2.79 to 2.83 Å and 4 Zn (3 at 2.80 and 1 at 2.81 Å) [cuboctahedron]", "Al7": "9 Al at 2.80 to 2.83 Å and 3 Zn (1 at 2.80 and 2 at 2.81 Å) [cuboctahedron]"}, "lowest_mixture_of_other_formulas": [{"formula": "Al", "share_of_atoms": 0.812}, {"formula": "Zn", "share_of_atoms": 0.188}], "energy_above_that_mixture_meV_per_atom": 27}, "notes_on_the_results": {"notes": ["The relaxed crystal is itself among the listed phases, one from Alexandria.", "No moments survive from a start with parallel spins."]}, "run_times": {"relaxation_and_ground_state": ["The learned potential PET-MAD, first guess at the structure, which DFT may not use (16 atoms): 12 s on 4 vCPUs (Intel Xeon).", "r²SCAN single point, 2 runs (16 atoms): 15 s (150 k-points, light settings) and 20 s (32 k-points, spin-polarised) on 4 vCPUs (AMD EPYC).", "r²SCAN single point, 2 runs (16 atoms): 10 s (392 k-points) and 10 s (150 k-points, spin-polarised, light settings) on 16 vCPUs (AMD EPYC).", "r²SCAN relaxation, 2 runs (16 atoms, 5 steps): 11 s (150 k-points) and 16 s (392 k-points) on 16 vCPUs (AMD EPYC).", "r²SCAN single point with band energies (16 atoms, 192 k-points, bands at 172 k-points): 13 s on 16 vCPUs (AMD EPYC).", "Together these used 19 vCPU-minutes."]}}